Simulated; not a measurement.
{"formula": "NiPdTe6", "space_group": "R-3", "property": "plasma frequency and Fermi velocity", "method": {"name": "r²SCAN+rVV10", "program": "The DFT code and BoltzTraP2 26.3.1", "known_error": "In our tests on 28 metals, its plasma frequencies missed the measured ones by 13% in the median and were mostly too high, most of all in the magnets Fe and FeSn, at 1.7 and 2.6 times the measured."}, "notes": ["BoltzTraP2 interpolated the bands from 12364 irreducible k-points. The sums over the Fermi surface are at 300 K, without spin–orbit coupling. The plasma frequency is Drude's, unscreened. All electrons are taken to have one mean free path λ, which isn't calculated. Correlations that make electrons heavier are left out."], "values": {"plasma_frequency_eV": 4.18, "rms_fermi_velocity_1e5_m_per_s": 6.36, "resistivity_times_mean_free_path_1e-16_ohm_m2": 19.0, "lowest_plasma_frequency_eV": 3.75, "highest_plasma_frequency_eV": 4.93, "resistivity_times_mean_free_path_along_best_axis_1e-16_ohm_m2": 14.6, "resistivity_times_mean_free_path_along_worst_axis_1e-16_ohm_m2": 22.4}, "structure": {"cell": {"a": 6.584, "c": 15.762}, "sites": [["Ni", "3a", 0, 0, 0], ["Pd", "3b", 0, 0, 0.5], ["Te", "18f", 0.0143, 0.3118, 0.7493]], "relaxed_in": "r²SCAN+rVV10", "starting_structure": "a calculated one from the Alexandria database"}, "ground_state": {"method": "r²SCAN+rVV10", "program": "dft", "energy_above_hull_meV_per_atom": 98, "magnetic_order": "none"}, "notes_on_the_results": {"notes": ["The plasma frequency is 3.75 eV in the ab plane and 4.93 along c, with a root mean square of 4.18. On their own k-mesh, these sums have 0.41 states per eV and atom at the Fermi level.", "The resistivity times λ is 22.4 × 10⁻¹⁶ Ω m² in the ab plane and 14.6 along c, with a harmonic mean of 19.0."]}, "run_times": {"this_property": ["r²SCAN+rVV10 single point with band energies, 20 runs (8 atoms, 6×6×6 k-mesh): from 8 s (bands at 60 k-points) to 38 s (bands at 1,358 k-points) on 16 vCPUs, summing to 7.6 min.", "BoltzTraP2, band interpolation and Boltzmann transport, 4 runs (8 atoms, 6 bands): from 6 s (60 irreducible k-points) to 14 s (1,342 irreducible k-points) on 4 vCPUs (Intel Xeon), summing to 37 s.", "BoltzTraP2, band interpolation and Boltzmann transport, 2 runs (8 atoms, 6 bands): 43 s (4,075 irreducible k-points) and 8.0 min (12,364 irreducible k-points) on 32 vCPUs.", "Together these used 6.7 vCPU-hours."]}}